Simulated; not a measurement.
{"material": "Ir₂P on AlGaN₂(0001)", "family": "contacts to nitride semiconductors", "design": {"semiconductor": "AlGaN2", "face": "(0001)", "contact": "Ir2P"}, "name": "Ir₂P on AlGaN₂(0001)", "semiconductor": "AlGaN2", "semiconductor_face": "(0001)", "contact": "Ir2P", "contact_structure": "relaxed from COD 1539075", "contact_space_group": "Fm-3m", "spin": "none, so any magnetic order is left out", "terminating_element": null, "segregated_element": null, "method": "Periodic cells of alternating semiconductor and contact, each with two interfaces and its own orientation of the contact, which takes the strain. The learned potential PET-MAD chose each cell's endings and arrangement. Our DFT code then relaxed all but the semiconductor's middle in r²SCAN (PAW, 480 eV). A barrier joins r²SCAN's Fermi level to the bulk's HSE06 band edges through the electrostatic potential in that middle, with spin–orbit coupling in the valence edge. It is the named face's, and the interface energy is the mean of that face's and the opposite one's. The interface energy is against the bulk semiconductor and the strained contact, whose strain energy is the learned potential's, at the chemical potentials given, which are in the middle of any range that is left free, and against the pure element for any added atoms. That with no reservoir has each cell at the potentials that favour it least, of those that the two crystals allow with the difference between the two mixed elements held as given. A relaxation has settled once its forces are under 0.12 eV/Å and the next step promises under 0.03 eV, or once they are under 0.35 eV/Å and two steps have gained under 0.03 eV.", "check_against_measurements": {"summary": "This method failed its comparison with measurements on such contacts. Against published electron barriers of 13 contacts on GaN and AlN, it was 1.16 eV off (root mean square), though studies of n-type and p-type layers differ by more than that among themselves. Within one study, the difference between two contacts was 1.00 eV off, which is worse than the 0.42 eV of predicting none. AlGaN₂, BN, most compounds and interface energies are unchecked. That comparison came before the search was made to favour stoichiometric faces, and a rerun of most of its cases was still worse than predicting none. The calculated gaps of GaN and AlN are 3.15 and 5.61 eV, against a measured 3.43 (Liu et al., MRS Proceedings) and 6.02 (Physical Review B 82, 075208, 2010). So these values are this method's, and aren't known to be a real contact's.", "properties": {}}, "notes": ["across this face the ordered alloy is a stack of pure planes, and each face is tried with only three of its four endings, so which parent compound's layer the contact meets, and a surplus of up to a plane, needn't be a preference", "on this polar face the barrier is rough, as the potential's slope in the semiconductor's middle is followed in a straight line to the face", "every interface is clean and at 0 K; the search lets the outer 3 to 4 Å of each crystal mix, which for a reactive metal can take up most or all of the contact, as that may be only 11 Å thick", "the search is short and can miss the lowest arrangement, and the barriers have no image lowering or band bending", "the k-mesh is shifted to leave out the zone's centre, so states at a band's very edge aren't sampled; a negative barrier means that the Fermi level lies in the band, and its size is rough", "VASP supplied the band edges' small steps from the k-mesh to the true extrema, and the spin–orbit shift", "the two mixed elements' chemical potentials differ as the energies of formation of AlN and GaN do, or as nearly as the contact allows", "in choosing the cells, any more or less N than a stoichiometric face has was priced at whichever end of the semiconductor's range of chemical potentials favours it least", "AlGaN₂ is an ordered crystal, which stands for the alloy with equal parts", "the search could add or remove outer atoms, so the element that meets the contact needn't be the one that usually ends this face"], "electron_barrier_eV": 1.77, "hole_barrier_eV": 2.41, "hse06_band_gap_eV": 4.18, "interface_energy_J_per_m2": 1.53, "interface_energy_with_no_reservoir_J_per_m2": 2.03, "values_are": "means over the cells", "cells_without_a_result": 0, "barrier_standard_error_eV": 0.16, "barrier_standard_error_is": "from the 0.27 eV by which such a contact's cells usually scatter", "chemical_potentials_against_the_elements_eV": {"Al": -2.6, "Ga": -0.65, "N": -0.65, "Ir": -0.36, "P": -0.71}, "cells": [{"contact_face": "(111)", "contact_strains_percent": [6.1, 6.1], "area_angstrom2": 60.0, "formula": "Al28Ga36Ir32N63P20", "electron_barrier_eV": 1.79, "hole_barrier_eV": 2.4, "interface_energy_J_per_m2": 1.54, "rough_electron_barrier_at_the_opposite_face_eV": 1.29, "k_mesh": [4, 4, 1], "largest_force_eV_per_angstrom": 0.075, "relaxation_settled": true, "thickest_mixed_layer_angstrom": 0.3, "contact_atoms": 52, "contact_atoms_over_3.6_angstrom_from_the_semiconductors": 31, "structure_from_the_learned_potential": {"lattice_angstrom": [[-1.573, 8.172, 0.0], [-6.291, -5.448, 0.0], [-0.106, 1.856, 36.754]], "species": ["P", "P", "P", "P", "Ir", "Ir", "Ir", "Ir", "P", "Ir", "Ir", "Ir", "Ir", "Ga", "P", "P", "P", "N", "N", "N", "N", "N", "N", "N", "Ga", "Ga", "Ga", "Ga", "Ga", "Ga", "Ga", "N", "N", "N", "N", "N", "N", "N", "Al", "Al", "Al", "Al", "Al", "Al", "Al", "N", "N", "N", "N", "N", "N", "N", "Ga", "Ga", "Ga", "Ga", "Ga", "Ga", "Ga", "N", "N", "N", "N", "N", "N", "N", "Al", "Al", "Al", "Al", "Al", "Al", "Al", "N", "N", "N", "N", "N", "N", "N", "Ga", "Ga", "Ga", "Ga", "Ga", "Ga", "Ga", "N", "N", "N", "N", "N", "N", "N", "Al", "Al", "Al", "Al", "Al", "Al", "Al", "N", "N", "N", "N", "N", "N", "N", "Ga", "Ga", "Ga", "Ga", "Ga", "Ga", "Ga", "N", "N", "N", "N", "N", "N", "N", "Al", "Al", "Al", "Al", "Al", "Al", "Al", "N", "N", "N", "N", "N", "N", "N", "Ga", "Ga", "Ga", "Ga", "Ga", "Ga", "Ga", "P", "P", "P", "P", "Ir", "Ir", "Ir", "Ir", "Ir", "Ir", "Ir", "Ir", "P", "P", "P", "P", "Ir", "Ir", "Ir", "Ir", "Ir", "Ir", "Ir", "Ir", "P", "P", "P", "P", "Ir", "Ir", "Ir", "Ir", "Ir", "Ir", "Ir", "Ir"], "cartesian_positions_angstrom": [[-3.203, 3.698, -15.35], [-2.263, -0.416, -15.1], [-5.583, -3.24, -15.14], [-6.342, 0.956, -15.062], [-7.872, 2.755, -14.475], [-6.801, -1.364, -14.4], [-4.173, 1.289, -14.203], [-2.978, -2.47, -14.062], [-4.708, -0.907, -13.388], [-2.877, 3.647, -13.183], [-6.795, 0.847, -12.702], [-5.404, -3.34, -12.716], [-2.143, -0.038, -12.656], [-5.116, 2.862, -12.373], [-2.86, 5.751, -12.296], [-1.433, 2.224, -12.191], [-7.79, 2.766, -12.053], [-6.343, 0.059, -10.647], [-3.075, -0.007, -10.624], [-4.781, -2.769, -10.634], [-3.134, 5.502, -10.584], [-1.55, 2.632, -10.502], [-4.746, 2.732, -10.443], [-7.845, 2.742, -10.326], [-4.726, -0.901, -10.113], [-1.535, 4.534, -9.923], [-4.764, 4.568, -9.912], [-3.196, 1.767, -9.87], [-1.62, -0.882, -9.762], [-6.255, 1.763, -9.759], [-6.23, -3.595, -9.711], [-4.721, -0.904, -8.025], [-1.577, 4.524, -7.963], [-4.713, 4.562, -7.945], [-3.147, 1.811, -7.917], [-1.573, -0.911, -7.855], [-6.292, 1.807, -7.844], [-6.285, -3.627, -7.82], [-6.279, -0.026, -7.337], [-4.713, 2.737, -7.32], [-4.698, -2.688, -7.322], [-3.175, -0.004, -7.327], [-3.141, 5.436, -7.316], [-1.588, 2.723, -7.303], [-1.569, 8.165, -7.264], [-4.709, -2.714, -5.438], [-6.29, -0.013, -5.448], [-3.157, 0.0, -5.441], [-4.718, 2.732, -5.437], [-0.002, -0.0, -5.401], [-1.58, 2.728, -5.427], [-3.142, 5.443, -5.437], [-6.287, -3.623, -4.756], [-1.571, 4.541, -4.751], [-4.72, -0.906, -4.749], [-6.286, 1.809, -4.759], [-1.582, -0.909, -4.755], [-3.15, 1.816, -4.755], [-4.717, 4.543, -4.753], [-6.291, -3.632, -2.798], [-1.573, 4.54, -2.798], [-4.718, -0.908, -2.798], [-6.291, 1.816, -2.798], [-1.573, -0.908, -2.798], [-3.145, 1.816, -2.798], [-4.718, 4.54, -2.798], [-4.718, -2.724, -2.226], [-6.291, 0.0, -2.226], [-3.145, 0.0, -2.226], [-4.718, 2.724, -2.226], [0.0, 0.0, -2.226], [-1.573, 2.724, -2.226], [-3.145, 5.448, -2.226], [-4.718, -2.724, -0.334], [-6.291, 0.0, -0.334], [-3.145, 0.0, -0.334], [-4.718, 2.724, -0.334], [0.0, 0.0, -0.334], [-1.573, 2.724, -0.334], [-3.145, 5.448, -0.334], [-6.291, -3.632, 0.334], [-1.573, 4.54, 0.334], [-4.718, -0.908, 0.334], [-6.291, 1.816, 0.334], [-1.573, -0.908, 0.334], [-3.145, 1.816, 0.334], [-4.718, 4.54, 0.334], [-6.291, -3.632, 2.3], [-1.573, 4.54, 2.3], [-4.718, -0.908, 2.3], [-6.291, 1.816, 2.3], [-1.573, -0.908, 2.3], [-3.145, 1.816, 2.3], [-4.718, 4.54, 2.3], [-4.718, -2.724, 2.872], [-6.291, 0.0, 2.872], [-3.145, 0.0, 2.872], [-4.718, 2.724, 2.872], [0.0, 0.0, 2.872], [-1.573, 2.724, 2.872], [-3.145, 5.448, 2.872], [-4.719, -2.724, 4.772], [-6.292, 0.002, 4.77], [-3.147, -0.002, 4.776], [-4.72, 2.725, 4.773], [-0.003, 0.002, 4.771], [-1.568, 2.726, 4.769], [-3.144, 5.448, 4.77], [-6.29, -3.632, 5.429], [-1.57, 4.542, 5.424], [-4.726, -0.91, 5.426], [-6.296, 1.817, 5.424], [-1.571, -0.911, 5.42], [-3.14, 1.821, 5.414], [-4.717, 4.543, 5.42], [-6.287, -3.634, 7.404], [-1.565, 4.548, 7.393], [-3.132, 1.824, 7.388], [-6.302, 1.823, 7.402], [-4.732, -0.914, 7.41], [-4.711, 4.537, 7.398], [-1.573, -0.918, 7.4], [-3.152, 0.003, 7.907], [-3.134, 5.434, 7.953], [-4.716, 2.716, 7.922], [-6.303, -5.442, 7.966], [-4.713, -2.74, 7.963], [-1.556, 2.742, 7.961], [-6.302, 0.014, 7.972], [-3.173, 0.008, 9.807], [-4.709, 2.693, 9.823], [-3.125, 5.425, 9.871], [-6.351, -5.444, 9.892], [-1.539, 2.772, 9.853], [-4.686, -2.772, 9.883], [-6.296, 0.049, 9.887], [-1.64, -0.923, 10.432], [-4.68, 4.481, 10.496], [-3.108, 1.844, 10.45], [-4.719, -0.918, 10.445], [-6.32, 1.861, 10.546], [-6.309, -3.621, 10.622], [-1.528, 4.545, 10.692], [-2.314, 1.281, 12.661], [-6.209, 3.078, 12.676], [-5.415, -1.432, 12.707], [-3.374, 5.528, 12.834], [-1.328, 4.565, 13.242], [-6.334, -3.526, 13.195], [-3.114, -0.856, 13.279], [-3.981, 3.37, 13.3], [-6.357, 2.763, 14.886], [-2.428, 1.448, 14.875], [-5.467, -1.349, 14.961], [-3.21, 5.526, 15.075], [-7.088, 0.513, 15.416], [-3.173, -0.78, 15.618], [-6.327, -3.588, 15.642], [-4.002, 3.215, 15.63], [-4.768, 0.989, 16.302], [-1.592, 3.655, 16.328], [-3.968, -3.132, 16.389], [-0.837, -0.337, 16.334], [-6.315, -3.574, 17.929], [-3.215, -0.8, 17.894], [-7.12, 0.525, 17.788], [-3.965, 3.202, 17.907], [-0.816, -0.364, 18.604], [-4.014, -3.136, 18.638], [-1.595, 3.68, 18.603], [-4.791, 0.97, 18.591], [-5.565, -1.275, 19.342], [-2.372, 1.413, 19.356], [-6.311, 2.762, 19.391], [-3.214, 5.521, 19.202], [-0.826, -0.463, 20.907], [-3.989, -3.048, 20.934], [-1.743, 3.746, 20.909], [-4.637, 0.929, 20.918]]}, "structure_relaxed_in_r2scan": {"lattice_angstrom": [[-1.573, 8.172, 0.0], [-6.291, -5.448, 0.0], [0.139, 2.083, 36.722]], "species": ["P", "P", "P", "P", "Ir", "Ir", "Ir", "Ir", "P", "Ir", "Ir", "Ir", "Ir", "Ga", "P", "P", "P", "N", "N", "N", "N", "N", "N", "N", "Ga", "Ga", "Ga", "Ga", "Ga", "Ga", "Ga", "N", "N", "N", "N", "N", "N", "N", "Al", "Al", "Al", "Al", "Al", "Al", "Al", "N", "N", "N", "N", "N", "N", "N", "Ga", "Ga", "Ga", "Ga", "Ga", "Ga", "Ga", "N", "N", "N", "N", "N", "N", "N", "Al", "Al", "Al", "Al", "Al", "Al", "Al", "N", "N", "N", "N", "N", "N", "N", "Ga", "Ga", "Ga", "Ga", "Ga", "Ga", "Ga", "N", "N", "N", "N", "N", "N", "N", "Al", "Al", "Al", "Al", "Al", "Al", "Al", "N", "N", "N", "N", "N", "N", "N", "Ga", "Ga", "Ga", "Ga", "Ga", "Ga", "Ga", "N", "N", "N", "N", "N", "N", "N", "Al", "Al", "Al", "Al", "Al", "Al", "Al", "N", "N", "N", "N", "N", "N", "N", "Ga", "Ga", "Ga", "Ga", "Ga", "Ga", "Ga", "P", "P", "P", "P", "Ir", "Ir", "Ir", "Ir", "Ir", "Ir", "Ir", "Ir", "P", "P", "P", "P", "Ir", "Ir", "Ir", "Ir", "Ir", "Ir", "Ir", "Ir", "P", "P", "P", "P", "Ir", "Ir", "Ir", "Ir", "Ir", "Ir", "Ir", "Ir"], "cartesian_positions_angstrom": [[-3.254, 3.665, -15.377], [-2.246, -0.456, -15.13], [-5.631, -3.277, -15.15], [-6.411, 0.961, -15.042], [-7.911, 2.734, -14.452], [-6.769, -1.37, -14.369], [-4.249, 1.28, -14.186], [-2.955, -2.492, -14.037], [-4.66, -0.921, -13.389], [-2.881, 3.616, -13.198], [-6.827, 0.834, -12.669], [-5.414, -3.349, -12.721], [-2.174, -0.016, -12.63], [-5.106, 2.845, -12.376], [-2.86, 5.692, -12.303], [-1.438, 2.229, -12.202], [-7.81, 2.753, -12.063], [-6.335, 0.05, -10.595], [-3.084, -0.005, -10.578], [-4.774, -2.763, -10.6], [-3.124, 5.492, -10.57], [-1.554, 2.632, -10.498], [-4.75, 2.735, -10.432], [-7.847, 2.74, -10.325], [-4.728, -0.904, -10.111], [-1.532, 4.528, -9.921], [-4.76, 4.57, -9.917], [-3.198, 1.772, -9.874], [-1.615, -0.887, -9.772], [-6.258, 1.765, -9.763], [-6.232, -3.596, -9.724], [-4.719, -0.905, -7.989], [-1.578, 4.523, -7.943], [-4.714, 4.561, -7.928], [-3.148, 1.813, -7.903], [-1.572, -0.913, -7.848], [-6.295, 1.809, -7.831], [-6.286, -3.628, -7.817], [-6.278, -0.026, -7.339], [-4.714, 2.738, -7.324], [-4.7, -2.69, -7.325], [-3.174, -0.005, -7.33], [-3.142, 5.436, -7.317], [-1.588, 2.722, -7.304], [-1.572, 8.166, -7.269], [-4.709, -2.717, -5.429], [-6.291, -0.013, -5.438], [-3.154, 0.0, -5.432], [-4.716, 2.73, -5.429], [-0.002, -0.001, -5.394], [-1.578, 2.726, -5.419], [-3.141, 5.442, -5.428], [-6.286, -3.625, -4.759], [-1.571, 4.54, -4.753], [-4.72, -0.907, -4.755], [-6.286, 1.808, -4.763], [-1.581, -0.91, -4.758], [-3.149, 1.815, -4.758], [-4.716, 4.541, -4.756], [-6.291, -3.632, -2.798], [-1.573, 4.54, -2.798], [-4.718, -0.908, -2.798], [-6.291, 1.816, -2.798], [-1.573, -0.908, -2.798], [-3.145, 1.816, -2.798], [-4.718, 4.54, -2.798], [-4.718, -2.724, -2.226], [-6.291, 0.0, -2.226], [-3.145, 0.0, -2.226], [-4.718, 2.724, -2.226], [0.0, 0.0, -2.226], [-1.573, 2.724, -2.226], [-3.145, 5.448, -2.226], [-4.718, -2.724, -0.334], [-6.291, 0.0, -0.334], [-3.145, 0.0, -0.334], [-4.718, 2.724, -0.334], [0.0, 0.0, -0.334], [-1.573, 2.724, -0.334], [-3.145, 5.448, -0.334], [-6.291, -3.632, 0.334], [-1.573, 4.54, 0.334], [-4.718, -0.908, 0.334], [-6.291, 1.816, 0.334], [-1.573, -0.908, 0.334], [-3.145, 1.816, 0.334], [-4.718, 4.54, 0.334], [-6.291, -3.632, 2.3], [-1.573, 4.54, 2.3], [-4.718, -0.908, 2.3], [-6.291, 1.816, 2.3], [-1.573, -0.908, 2.3], [-3.145, 1.816, 2.3], [-4.718, 4.54, 2.3], [-4.718, -2.724, 2.872], [-6.291, 0.0, 2.872], [-3.145, 0.0, 2.872], [-4.718, 2.724, 2.872], [0.0, 0.0, 2.872], [-1.573, 2.724, 2.872], [-3.145, 5.448, 2.872], [-4.72, -2.727, 4.765], [-6.293, 0.002, 4.764], [-3.151, -0.006, 4.767], [-4.722, 2.722, 4.764], [-0.009, -0.001, 4.762], [-1.57, 2.724, 4.762], [-3.148, 5.448, 4.76], [-6.292, -3.637, 5.435], [-1.578, 4.542, 5.428], [-4.728, -0.913, 5.433], [-6.302, 1.818, 5.428], [-1.576, -0.914, 5.434], [-3.144, 1.815, 5.418], [-4.717, 4.54, 5.428], [-6.294, -3.641, 7.397], [-1.58, 4.55, 7.381], [-3.14, 1.815, 7.372], [-6.313, 1.823, 7.386], [-4.735, -0.917, 7.402], [-4.709, 4.534, 7.388], [-1.584, -0.92, 7.398], [-3.154, 0.001, 7.942], [-3.144, 5.438, 7.997], [-4.723, 2.71, 7.933], [-6.318, -5.451, 7.994], [-4.712, -2.75, 7.968], [-1.567, 2.74, 7.961], [-6.313, 0.012, 7.968], [-3.177, 0.011, 9.829], [-4.72, 2.672, 9.81], [-3.137, 5.434, 9.909], [-6.369, -5.458, 9.905], [-1.543, 2.771, 9.833], [-4.675, -2.786, 9.866], [-6.314, 0.04, 9.86], [-1.664, -0.919, 10.573], [-4.671, 4.444, 10.554], [-3.109, 1.851, 10.487], [-4.739, -0.92, 10.418], [-6.33, 1.843, 10.545], [-6.302, -3.622, 10.593], [-1.531, 4.544, 10.674], [-2.137, 1.294, 12.628], [-6.174, 3.038, 12.667], [-5.196, -1.403, 12.665], [-3.277, 5.443, 12.968], [-1.221, 4.469, 13.176], [-6.2, -3.467, 13.159], [-2.885, -0.841, 13.255], [-3.902, 3.295, 13.09], [-6.16, 2.912, 14.896], [-2.297, 1.658, 14.808], [-5.316, -1.168, 14.886], [-2.805, 5.696, 15.121], [-6.775, 0.692, 15.449], [-2.974, -0.594, 15.618], [-6.05, -3.408, 15.641], [-3.813, 3.407, 15.567], [-4.556, 1.142, 16.302], [-1.344, 3.747, 16.328], [-3.701, -2.91, 16.347], [-0.668, -0.071, 16.317], [-6.046, -3.39, 17.924], [-2.993, -0.605, 17.877], [-6.95, 0.716, 17.76], [-3.752, 3.367, 17.848], [-0.583, -0.161, 18.582], [-3.79, -2.996, 18.613], [-1.374, 3.848, 18.597], [-4.583, 1.159, 18.585], [-5.366, -1.065, 19.316], [-2.12, 1.608, 19.318], [-6.06, 2.941, 19.395], [-3.014, 5.688, 19.152], [-0.59, -0.298, 20.876], [-3.785, -2.812, 20.905], [-1.566, 3.939, 20.914], [-4.363, 1.108, 20.904]]}}, {"contact_face": "(111)", "contact_strains_percent": [6.1, 6.1], "area_angstrom2": 60.0, "formula": "Al28Ga35Ir31N63P22", "electron_barrier_eV": 1.54, "hole_barrier_eV": 2.64, "interface_energy_J_per_m2": 1.69, "rough_electron_barrier_at_the_opposite_face_eV": 1.12, "k_mesh": [4, 4, 1], "largest_force_eV_per_angstrom": 0.107, "relaxation_settled": true, "thickest_mixed_layer_angstrom": 0.0, "contact_atoms": 53, "contact_atoms_over_3.6_angstrom_from_the_semiconductors": 36, "structure_from_the_learned_potential": {"lattice_angstrom": [[-1.573, 8.172, 0.0], [-6.291, -5.448, 0.0], [2.51, -1.756, 37.172]], "species": ["P", "P", "P", "P", "Ir", "Ir", "Ir", "Ir", "Ir", "Ir", "Ir", "Ir", "P", "P", "P", "P", "P", "P", "N", "N", "N", "N", "N", "N", "Ga", "Ga", "Ga", "Ga", "N", "Ga", "Ga", "Ga", "N", "N", "N", "N", "N", "N", "N", "Al", "Al", "Al", "Al", "Al", "Al", "Al", "N", "N", "N", "N", "N", "N", "N", "Ga", "Ga", "Ga", "Ga", "Ga", "Ga", "Ga", "N", "N", "N", "N", "N", "N", "N", "Al", "Al", "Al", "Al", "Al", "Al", "Al", "N", "N", "N", "N", "N", "N", "N", "Ga", "Ga", "Ga", "Ga", "Ga", "Ga", "Ga", "N", "N", "N", "N", "N", "N", "N", "Al", "Al", "Al", "Al", "Al", "Al", "Al", "N", "N", "N", "N", "N", "N", "N", "Ga", "Ga", "Ga", "Ga", "Ga", "Ga", "Ga", "N", "N", "N", "N", "N", "N", "N", "Al", "Al", "Al", "Al", "Al", "Al", "Al", "N", "N", "N", "Ga", "N", "N", "N", "N", "Ga", "Ga", "Ga", "Ga", "Ga", "Ga", "P", "P", "P", "P", "Ir", "Ir", "Ir", "Ir", "Ir", "Ir", "Ir", "P", "P", "P", "P", "Ir", "Ir", "Ir", "Ir", "Ir", "Ir", "Ir", "Ir", "P", "P", "P", "P", "Ir", "Ir", "Ir", "Ir", "Ir", "Ir", "Ir", "Ir"], "cartesian_positions_angstrom": [[-6.429, -2.448, -15.68], [-7.125, 1.77, -15.636], [-4.047, 4.45, -15.641], [-3.248, 0.465, -15.423], [-4.996, -4.2, -14.916], [-5.49, 0.038, -14.88], [-1.717, -1.45, -14.914], [-2.563, 2.667, -14.755], [-6.424, -2.092, -13.414], [-7.106, 1.655, -13.312], [-4.348, 4.471, -13.358], [-3.518, 0.718, -12.77], [-3.052, 6.268, -12.747], [-5.885, -0.104, -12.459], [-4.805, 2.482, -12.36], [-1.575, 2.021, -12.294], [-4.784, -3.12, -12.251], [-6.172, -4.878, -12.02], [-3.178, 0.046, -10.618], [-6.226, -0.047, -10.629], [-4.779, 2.694, -10.601], [-1.62, 2.62, -10.595], [-4.711, -2.737, -10.524], [-6.269, -5.344, -10.39], [-1.629, -0.886, -9.905], [-1.574, 4.529, -9.982], [-4.655, -0.9, -9.878], [-4.656, 4.545, -9.882], [-3.111, 5.477, -10.432], [-6.308, 1.752, -9.841], [-3.197, 1.774, -9.819], [-6.299, -3.532, -9.684], [-1.546, 4.516, -7.98], [-1.58, -0.88, -7.928], [-4.704, -0.916, -7.93], [-6.295, 1.798, -7.916], [-3.159, 1.83, -7.898], [-4.73, 4.521, -7.928], [-6.292, -3.609, -7.813], [-3.133, 5.45, -7.376], [-6.289, -0.026, -7.324], [-3.141, 0.002, -7.303], [-0.012, -0.012, -7.298], [-4.732, 2.726, -7.296], [-4.691, -2.715, -7.28], [-1.592, 2.748, -7.28], [-4.71, -2.72, -5.418], [-6.292, -0.004, -5.448], [-3.149, 0.003, -5.432], [-4.725, 2.724, -5.429], [-0.0, -0.003, -5.429], [-1.582, 2.73, -5.418], [-3.139, 5.447, -5.476], [-6.291, -3.631, -4.747], [-1.577, 4.549, -4.75], [-4.72, -0.903, -4.744], [-6.294, 1.812, -4.747], [-1.575, -0.915, -4.756], [-3.151, 1.816, -4.742], [-4.705, 4.544, -4.752], [-6.291, -3.632, -2.798], [-1.573, 4.54, -2.798], [-4.718, -0.908, -2.798], [-6.291, 1.816, -2.798], [-1.573, -0.908, -2.798], [-3.145, 1.816, -2.798], [-4.718, 4.54, -2.798], [-4.718, -2.724, -2.226], [-6.291, 0.0, -2.226], [-3.145, 0.0, -2.226], [-4.718, 2.724, -2.226], [0.0, 0.0, -2.226], [-1.573, 2.724, -2.226], [-3.145, 5.448, -2.226], [-4.718, -2.724, -0.334], [-6.291, 0.0, -0.334], [-3.145, 0.0, -0.334], [-4.718, 2.724, -0.334], [0.0, 0.0, -0.334], [-1.573, 2.724, -0.334], [-3.145, 5.448, -0.334], [-6.291, -3.632, 0.334], [-1.573, 4.54, 0.334], [-4.718, -0.908, 0.334], [-6.291, 1.816, 0.334], [-1.573, -0.908, 0.334], [-3.145, 1.816, 0.334], [-4.718, 4.54, 0.334], [-6.291, -3.632, 2.3], [-1.573, 4.54, 2.3], [-4.718, -0.908, 2.3], [-6.291, 1.816, 2.3], [-1.573, -0.908, 2.3], [-3.145, 1.816, 2.3], [-4.718, 4.54, 2.3], [-4.718, -2.724, 2.872], [-6.291, 0.0, 2.872], [-3.145, 0.0, 2.872], [-4.718, 2.724, 2.872], [0.0, 0.0, 2.872], [-1.573, 2.724, 2.872], [-3.145, 5.448, 2.872], [-4.719, -2.721, 4.768], [-6.293, -0.005, 4.78], [-3.145, -0.0, 4.768], [-4.714, 2.726, 4.78], [-0.005, 0.004, 4.78], [-1.574, 2.725, 4.764], [-3.149, 5.448, 4.768], [-6.293, -3.618, 5.423], [-1.584, 4.534, 5.423], [-4.709, -0.909, 5.425], [-6.292, 1.817, 5.408], [-1.58, -0.914, 5.425], [-3.134, 1.811, 5.423], [-4.722, 4.55, 5.425], [-6.292, -3.611, 7.397], [-3.126, 1.807, 7.397], [-1.589, 4.528, 7.397], [-4.7, -0.908, 7.405], [-1.582, -0.923, 7.405], [-4.726, 4.555, 7.405], [-6.29, 1.816, 7.402], [-6.296, -0.031, 7.892], [-0.024, 0.021, 7.891], [-4.688, 2.735, 7.892], [-3.147, 5.435, 7.984], [-4.728, -2.716, 7.984], [-3.134, 0.006, 7.985], [-1.573, 2.724, 8.004], [-4.701, 2.736, 9.787], [-0.02, 0.012, 9.785], [-6.291, -0.02, 9.786], [-6.293, 1.818, 10.112], [-1.574, 2.725, 9.914], [-4.754, -2.693, 9.918], [-3.102, 0.016, 9.919], [-3.155, 5.403, 9.918], [-1.546, -0.94, 10.532], [-4.705, -0.868, 10.534], [-4.761, 4.534, 10.535], [-1.534, 4.56, 10.64], [-6.295, -3.674, 10.64], [-3.182, 1.842, 10.643], [-5.416, 3.723, 12.702], [-2.086, 7.052, 12.698], [-5.067, 0.102, 12.705], [-1.572, 2.716, 12.792], [-3.874, 2.061, 13.2], [-6.135, -4.4, 13.188], [-7.276, -0.406, 13.187], [-5.419, 4.086, 14.907], [-4.767, -0.09, 14.908], [-2.384, 6.871, 14.902], [-1.567, 2.715, 14.957], [-3.137, -1.821, 15.442], [-7.094, -0.429, 15.606], [-6.245, -4.551, 15.599], [-3.942, 2.247, 15.62], [-2.391, 0.459, 16.293], [-5.515, -2.319, 16.335], [-3.104, 4.553, 16.322], [-6.274, 1.814, 16.337], [-7.065, -0.438, 17.885], [-3.905, 2.271, 17.89], [-6.321, -4.581, 17.876], [-3.144, -1.826, 17.795], [-5.474, -2.27, 18.615], [-2.364, 0.393, 18.564], [-6.374, 1.803, 18.605], [-3.143, 4.575, 18.606], [-2.403, 6.789, 19.382], [-5.512, 4.069, 19.252], [-1.518, 2.744, 19.27], [-4.712, -0.011, 19.287], [-5.423, -2.32, 20.911], [-2.343, 0.537, 20.832], [-6.349, 1.793, 20.864], [-3.152, 4.47, 20.884]]}, "structure_relaxed_in_r2scan": {"lattice_angstrom": [[-1.573, 8.172, 0.0], [-6.291, -5.448, 0.0], [2.442, -1.83, 37.131]], "species": ["P", "P", "P", "P", "Ir", "Ir", "Ir", "Ir", "Ir", "Ir", "Ir", "Ir", "P", "P", "P", "P", "P", "P", "N", "N", "N", "N", "N", "N", "Ga", "Ga", "Ga", "Ga", "N", "Ga", "Ga", "Ga", "N", "N", "N", "N", "N", "N", "N", "Al", "Al", "Al", "Al", "Al", "Al", "Al", "N", "N", "N", "N", "N", "N", "N", "Ga", "Ga", "Ga", "Ga", "Ga", "Ga", "Ga", "N", "N", "N", "N", "N", "N", "N", "Al", "Al", "Al", "Al", "Al", "Al", "Al", "N", "N", "N", "N", "N", "N", "N", "Ga", "Ga", "Ga", "Ga", "Ga", "Ga", "Ga", "N", "N", "N", "N", "N", "N", "N", "Al", "Al", "Al", "Al", "Al", "Al", "Al", "N", "N", "N", "N", "N", "N", "N", "Ga", "Ga", "Ga", "Ga", "Ga", "Ga", "Ga", "N", "N", "N", "N", "N", "N", "N", "Al", "Al", "Al", "Al", "Al", "Al", "Al", "N", "N", "N", "Ga", "N", "N", "N", "N", "Ga", "Ga", "Ga", "Ga", "Ga", "Ga", "P", "P", "P", "P", "Ir", "Ir", "Ir", "Ir", "Ir", "Ir", "Ir", "P", "P", "P", "P", "Ir", "Ir", "Ir", "Ir", "Ir", "Ir", "Ir", "Ir", "P", "P", "P", "P", "Ir", "Ir", "Ir", "Ir", "Ir", "Ir", "Ir", "Ir"], "cartesian_positions_angstrom": [[-6.416, -2.441, -15.684], [-7.012, 1.788, -15.602], [-3.917, 4.45, -15.617], [-3.217, 0.489, -15.48], [-5.026, -4.186, -14.868], [-5.398, 0.086, -14.842], [-1.718, -1.437, -14.96], [-2.545, 2.622, -14.682], [-6.401, -2.037, -13.411], [-7.11, 1.636, -13.293], [-4.356, 4.458, -13.338], [-3.51, 0.671, -12.64], [-3.107, 6.33, -12.805], [-5.859, -0.078, -12.445], [-4.745, 2.491, -12.331], [-1.559, 2.057, -12.308], [-4.794, -3.145, -12.301], [-6.165, -4.869, -12.055], [-3.183, 0.055, -10.537], [-6.224, -0.045, -10.592], [-4.78, 2.698, -10.556], [-1.611, 2.624, -10.567], [-4.72, -2.742, -10.52], [-6.28, -5.345, -10.393], [-1.626, -0.88, -9.905], [-1.57, 4.523, -10.002], [-4.664, -0.914, -9.868], [-4.684, 4.543, -9.88], [-3.126, 5.473, -10.25], [-6.319, 1.755, -9.846], [-3.193, 1.796, -9.806], [-6.297, -3.542, -9.694], [-1.53, 4.504, -7.952], [-1.58, -0.858, -7.898], [-4.701, -0.918, -7.901], [-6.302, 1.795, -7.903], [-3.163, 1.836, -7.869], [-4.753, 4.513, -7.899], [-6.293, -3.61, -7.807], [-3.132, 5.448, -7.446], [-6.29, -0.029, -7.325], [-3.142, 0.006, -7.302], [-0.012, -0.008, -7.299], [-4.741, 2.726, -7.296], [-4.698, -2.717, -7.278], [-1.588, 2.746, -7.28], [-4.713, -2.72, -5.401], [-6.291, -0.003, -5.432], [-3.15, 0.002, -5.415], [-4.726, 2.721, -5.413], [0.002, -0.001, -5.415], [-1.58, 2.726, -5.402], [-3.141, 5.446, -5.487], [-6.291, -3.632, -4.752], [-1.583, 4.55, -4.766], [-4.721, -0.904, -4.75], [-6.294, 1.811, -4.752], [-1.575, -0.922, -4.772], [-3.151, 1.815, -4.749], [-4.701, 4.546, -4.767], [-6.291, -3.632, -2.798], [-1.573, 4.54, -2.798], [-4.718, -0.908, -2.798], [-6.291, 1.816, -2.798], [-1.573, -0.908, -2.798], [-3.145, 1.816, -2.798], [-4.718, 4.54, -2.798], [-4.718, -2.724, -2.226], [-6.291, 0.0, -2.226], [-3.145, 0.0, -2.226], [-4.718, 2.724, -2.226], [0.0, 0.0, -2.226], [-1.573, 2.724, -2.226], [-3.145, 5.448, -2.226], [-4.718, -2.724, -0.334], [-6.291, 0.0, -0.334], [-3.145, 0.0, -0.334], [-4.718, 2.724, -0.334], [0.0, 0.0, -0.334], [-1.573, 2.724, -0.334], [-3.145, 5.448, -0.334], [-6.291, -3.632, 0.334], [-1.573, 4.54, 0.334], [-4.718, -0.908, 0.334], [-6.291, 1.816, 0.334], [-1.573, -0.908, 0.334], [-3.145, 1.816, 0.334], [-4.718, 4.54, 0.334], [-6.291, -3.632, 2.3], [-1.573, 4.54, 2.3], [-4.718, -0.908, 2.3], [-6.291, 1.816, 2.3], [-1.573, -0.908, 2.3], [-3.145, 1.816, 2.3], [-4.718, 4.54, 2.3], [-4.718, -2.724, 2.872], [-6.291, 0.0, 2.872], [-3.145, 0.0, 2.872], [-4.718, 2.724, 2.872], [0.0, 0.0, 2.872], [-1.573, 2.724, 2.872], [-3.145, 5.448, 2.872], [-4.717, -2.721, 4.762], [-6.29, -0.003, 4.768], [-3.143, 0.002, 4.761], [-4.712, 2.728, 4.768], [-0.003, 0.005, 4.768], [-1.571, 2.726, 4.759], [-3.145, 5.449, 4.761], [-6.291, -3.62, 5.432], [-1.579, 4.536, 5.431], [-4.708, -0.908, 5.431], [-6.289, 1.819, 5.414], [-1.577, -0.912, 5.432], [-3.135, 1.815, 5.432], [-4.719, 4.55, 5.432], [-6.291, -3.614, 7.391], [-3.13, 1.817, 7.39], [-1.581, 4.536, 7.389], [-4.7, -0.904, 7.392], [-1.577, -0.916, 7.392], [-4.722, 4.556, 7.394], [-6.288, 1.821, 7.376], [-6.289, -0.014, 7.917], [-0.012, 0.014, 7.92], [-4.699, 2.736, 7.922], [-3.144, 5.441, 7.997], [-4.724, -2.713, 7.995], [-3.131, 0.01, 7.995], [-1.57, 2.73, 8.014], [-4.712, 2.741, 9.801], [-0.009, 0.001, 9.798], [-6.278, -0.007, 9.793], [-6.288, 1.818, 10.262], [-1.569, 2.732, 9.909], [-4.742, -2.693, 9.904], [-3.102, 0.021, 9.903], [-3.152, 5.416, 9.908], [-1.549, -0.928, 10.554], [-4.698, -0.871, 10.546], [-4.75, 4.54, 10.554], [-1.531, 4.571, 10.637], [-6.287, -3.669, 10.636], [-3.178, 1.845, 10.642], [-5.369, 3.771, 12.733], [-2.142, 7.099, 12.73], [-5.036, 0.06, 12.714], [-1.561, 2.76, 12.799], [-3.841, 2.043, 13.142], [-6.123, -4.335, 13.132], [-7.294, -0.387, 13.141], [-5.435, 4.131, 14.932], [-4.763, -0.114, 14.907], [-2.418, 6.842, 14.921], [-1.574, 2.671, 14.962], [-3.143, -1.805, 15.361], [-7.08, -0.428, 15.598], [-6.246, -4.581, 15.583], [-3.967, 2.264, 15.62], [-2.428, 0.455, 16.257], [-5.57, -2.335, 16.324], [-3.086, 4.49, 16.308], [-6.263, 1.813, 16.312], [-7.079, -0.438, 17.862], [-3.893, 2.227, 17.894], [-6.364, -4.619, 17.838], [-3.17, -1.86, 17.691], [-5.495, -2.288, 18.6], [-2.388, 0.326, 18.523], [-6.374, 1.78, 18.569], [-3.184, 4.539, 18.59], [-2.458, 6.729, 19.336], [-5.55, 4.041, 19.208], [-1.494, 2.749, 19.268], [-4.731, -0.072, 19.298], [-5.405, -2.386, 20.934], [-2.354, 0.526, 20.8], [-6.411, 1.75, 20.816], [-3.224, 4.377, 20.866]]}}, {"contact_face": "(100)", "contact_strains_percent": [-1.8, -5.5], "area_angstrom2": 42.8, "formula": "Al20Ga25Ir24N45P15", "electron_barrier_eV": 1.99, "hole_barrier_eV": 2.19, "interface_energy_J_per_m2": 1.37, "rough_electron_barrier_at_the_opposite_face_eV": 1.8, "k_mesh": [6, 4, 1], "largest_force_eV_per_angstrom": 0.097, "relaxation_settled": true, "thickest_mixed_layer_angstrom": 0.0, "contact_atoms": 39, "contact_atoms_over_3.6_angstrom_from_the_semiconductors": 25, "structure_from_the_learned_potential": {"lattice_angstrom": [[0.0, 5.448, 0.0], [-7.864, -2.724, 0.0], [3.965, 2.122, 36.362]], "species": ["P", "P", "P", "Ir", "Ir", "Ir", "Ir", "Ir", "Ir", "P", "P", "P", "N", "N", "N", "N", "N", "Ga", "Ga", "Ga", "Ga", "Ga", "N", "N", "N", "N", "N", "Al", "Al", "Al", "Al", "Al", "N", "N", "N", "N", "N", "Ga", "Ga", "Ga", "Ga", "Ga", "N", "N", "N", "N", "N", "Al", "Al", "Al", "Al", "Al", "N", "N", "N", "N", "N", "Ga", "Ga", "Ga", "Ga", "Ga", "N", "N", "N", "N", "N", "Al", "Al", "Al", "Al", "Al", "N", "N", "N", "N", "N", "Ga", "Ga", "Ga", "Ga", "Ga", "N", "N", "N", "N", "N", "Al", "Al", "Al", "Al", "Al", "N", "N", "N", "N", "N", "Ga", "Ga", "Ga", "Ga", "Ga", "P", "P", "P", "Ir", "Ir", "Ir", "Ir", "Ir", "Ir", "P", "P", "P", "Ir", "Ir", "Ir", "Ir", "Ir", "Ir", "P", "P", "P", "Ir", "Ir", "Ir", "Ir", "Ir", "Ir"], "cartesian_positions_angstrom": [[-6.444, 2.732, -15.235], [-1.425, 2.766, -14.84], [-3.253, -0.025, -14.579], [-4.972, -1.359, -13.794], [-4.96, 1.35, -13.805], [-7.631, -1.329, -13.706], [-7.622, 1.349, -13.688], [-2.348, 4.066, -12.972], [-2.352, 1.364, -12.966], [-6.274, -0.003, -12.444], [-4.122, 2.719, -12.234], [-0.613, 0.015, -12.177], [-6.271, -0.01, -10.713], [-4.647, 2.725, -10.602], [-0.089, 0.008, -10.554], [-1.582, 2.746, -10.396], [-3.14, 0.008, -10.379], [-6.291, 1.832, -9.973], [-0.044, 1.866, -9.878], [-4.671, -0.875, -9.876], [-3.056, 1.765, -9.774], [-1.67, 4.489, -9.745], [-6.29, 1.809, -8.014], [-7.836, -0.916, -7.926], [-4.747, -0.922, -7.925], [-3.158, 1.825, -7.836], [-1.56, 4.547, -7.82], [-3.158, -0.001, -7.3], [-1.564, 2.72, -7.296], [-6.291, -0.0, -7.329], [-7.85, 2.724, -7.318], [-4.729, 2.722, -7.318], [-6.292, 0.012, -5.45], [-3.156, -0.006, -5.42], [-4.733, 2.726, -5.439], [0.014, 0.003, -5.438], [-1.566, 2.716, -5.418], [-7.858, -0.907, -4.751], [-4.725, -0.908, -4.752], [-6.291, 1.817, -4.745], [-1.57, 4.541, -4.759], [-3.151, 1.816, -4.756], [-7.864, -0.908, -2.798], [-4.718, -0.908, -2.798], [-6.291, 1.816, -2.798], [-1.573, 4.54, -2.798], [-3.145, 1.816, -2.798], [-6.291, 0.0, -2.226], [-3.145, 0.0, -2.226], [-4.718, 2.724, -2.226], [0.0, 0.0, -2.226], [-1.573, 2.724, -2.226], [-6.291, 0.0, -0.334], [-3.145, 0.0, -0.334], [-4.718, 2.724, -0.334], [0.0, 0.0, -0.334], [-1.573, 2.724, -0.334], [-7.864, -0.908, 0.334], [-4.718, -0.908, 0.334], [-6.291, 1.816, 0.334], [-1.573, 4.54, 0.334], [-3.145, 1.816, 0.334], [-7.864, -0.908, 2.3], [-4.718, -0.908, 2.3], [-6.291, 1.816, 2.3], [-1.573, 4.54, 2.3], [-3.145, 1.816, 2.3], [-6.291, 0.0, 2.872], [-3.145, 0.0, 2.872], [-4.718, 2.724, 2.872], [0.0, 0.0, 2.872], [-1.573, 2.724, 2.872], [-6.289, -0.001, 4.767], [-3.148, 0.001, 4.78], [-4.717, 2.729, 4.771], [-0.004, -0.001, 4.772], [-1.576, 2.725, 4.768], [-7.863, -0.903, 5.415], [-4.723, -0.908, 5.436], [-6.288, 1.816, 5.414], [-1.575, 4.536, 5.429], [-3.147, 1.821, 5.426], [-1.572, 4.527, 7.414], [-4.73, -0.907, 7.425], [-3.145, 1.819, 7.402], [-6.284, 1.818, 7.376], [0.004, 1.824, 7.376], [0.018, 5.461, 7.922], [-6.313, 0.023, 7.971], [-1.56, 2.697, 7.969], [-4.727, 2.712, 7.967], [-3.147, 0.006, 7.938], [0.017, 0.028, 9.791], [-6.325, 0.062, 9.88], [-1.544, 2.663, 9.898], [-4.731, 2.708, 9.885], [-3.14, 0.018, 9.853], [0.053, 1.774, 10.665], [-6.345, 1.877, 10.661], [-3.152, 1.825, 10.55], [-1.55, 4.526, 10.362], [-4.728, -0.885, 10.41], [-0.967, 4.545, 12.595], [-5.249, -0.89, 12.667], [-3.174, 1.908, 12.992], [-7.002, -2.32, 13.01], [-7.094, 0.39, 13.402], [-4.442, 0.486, 14.307], [-1.701, 0.588, 14.185], [-1.845, 3.292, 14.243], [-4.554, 3.214, 14.39], [-0.244, 2.064, 15.449], [-6.22, 1.734, 15.02], [-2.966, -0.669, 15.759], [-6.741, 0.581, 17.004], [-4.227, 3.5, 17.204], [-1.467, 0.709, 16.978], [-4.134, 0.812, 17.132], [-1.523, 3.431, 16.974], [-6.704, -2.155, 16.549], [-0.048, 4.858, 18.313], [-5.341, -0.513, 18.622], [-2.759, 2.128, 18.445], [-6.618, -1.933, 19.936], [-3.984, 0.801, 19.938], [-1.317, 3.474, 19.703], [-3.981, 3.494, 19.954], [-1.323, 0.786, 19.716], [-6.631, 0.82, 20.07]]}, "structure_relaxed_in_r2scan": {"lattice_angstrom": [[0.0, 5.448, 0.0], [-7.864, -2.724, 0.0], [3.633, 1.978, 36.418]], "species": ["P", "P", "P", "Ir", "Ir", "Ir", "Ir", "Ir", "Ir", "P", "P", "P", "N", "N", "N", "N", "N", "Ga", "Ga", "Ga", "Ga", "Ga", "N", "N", "N", "N", "N", "Al", "Al", "Al", "Al", "Al", "N", "N", "N", "N", "N", "Ga", "Ga", "Ga", "Ga", "Ga", "N", "N", "N", "N", "N", "Al", "Al", "Al", "Al", "Al", "N", "N", "N", "N", "N", "Ga", "Ga", "Ga", "Ga", "Ga", "N", "N", "N", "N", "N", "Al", "Al", "Al", "Al", "Al", "N", "N", "N", "N", "N", "Ga", "Ga", "Ga", "Ga", "Ga", "N", "N", "N", "N", "N", "Al", "Al", "Al", "Al", "Al", "N", "N", "N", "N", "N", "Ga", "Ga", "Ga", "Ga", "Ga", "P", "P", "P", "Ir", "Ir", "Ir", "Ir", "Ir", "Ir", "P", "P", "P", "Ir", "Ir", "Ir", "Ir", "Ir", "Ir", "P", "P", "P", "Ir", "Ir", "Ir", "Ir", "Ir", "Ir"], "cartesian_positions_angstrom": [[-6.275, 2.781, -15.168], [-1.195, 2.811, -14.966], [-3.385, -0.168, -14.83], [-4.959, -1.382, -13.665], [-4.935, 1.312, -13.807], [-7.616, -1.322, -13.722], [-7.605, 1.388, -13.665], [-2.343, 4.078, -13.064], [-2.342, 1.369, -13.252], [-6.284, 0.008, -12.422], [-4.023, 2.646, -12.224], [-0.689, 0.067, -12.192], [-6.279, -0.006, -10.685], [-4.61, 2.695, -10.59], [-0.099, 0.029, -10.561], [-1.578, 2.76, -10.325], [-3.131, 0.004, -10.315], [-6.291, 1.841, -9.995], [-0.046, 1.869, -9.871], [-4.66, -0.894, -9.891], [-3.042, 1.761, -9.75], [-1.653, 4.5, -9.732], [-6.287, 1.811, -8.016], [-7.832, -0.915, -7.906], [-4.747, -0.926, -7.917], [-3.159, 1.828, -7.803], [-1.546, 4.554, -7.786], [-3.153, -0.004, -7.312], [-1.561, 2.724, -7.3], [-6.286, -0.0, -7.335], [-7.84, 2.729, -7.312], [-4.73, 2.724, -7.317], [-6.286, 0.017, -5.441], [-3.154, -0.009, -5.415], [-4.732, 2.727, -5.425], [0.02, 0.004, -5.42], [-1.56, 2.716, -5.407], [-7.852, -0.905, -4.756], [-4.723, -0.907, -4.757], [-6.288, 1.818, -4.746], [-1.568, 4.54, -4.767], [-3.147, 1.814, -4.767], [-7.864, -0.908, -2.798], [-4.718, -0.908, -2.798], [-6.291, 1.816, -2.798], [-1.573, 4.54, -2.798], [-3.145, 1.816, -2.798], [-6.291, 0.0, -2.226], [-3.145, 0.0, -2.226], [-4.718, 2.724, -2.226], [0.0, 0.0, -2.226], [-1.573, 2.724, -2.226], [-6.291, 0.0, -0.334], [-3.145, 0.0, -0.334], [-4.718, 2.724, -0.334], [0.0, 0.0, -0.334], [-1.573, 2.724, -0.334], [-7.864, -0.908, 0.334], [-4.718, -0.908, 0.334], [-6.291, 1.816, 0.334], [-1.573, 4.54, 0.334], [-3.145, 1.816, 0.334], [-7.864, -0.908, 2.3], [-4.718, -0.908, 2.3], [-6.291, 1.816, 2.3], [-1.573, 4.54, 2.3], [-3.145, 1.816, 2.3], [-6.291, 0.0, 2.872], [-3.145, 0.0, 2.872], [-4.718, 2.724, 2.872], [0.0, 0.0, 2.872], [-1.573, 2.724, 2.872], [-6.288, -0.002, 4.759], [-3.149, -0.0, 4.772], [-4.715, 2.728, 4.763], [-0.004, -0.002, 4.765], [-1.576, 2.722, 4.76], [-7.864, -0.903, 5.42], [-4.724, -0.91, 5.442], [-6.287, 1.814, 5.418], [-1.577, 4.532, 5.432], [-3.146, 1.819, 5.434], [-1.578, 4.523, 7.399], [-4.731, -0.909, 7.414], [-3.147, 1.818, 7.398], [-6.284, 1.818, 7.365], [0.002, 1.826, 7.369], [0.013, 5.457, 7.921], [-6.312, 0.023, 7.984], [-1.562, 2.695, 7.989], [-4.73, 2.712, 7.984], [-3.148, 0.003, 7.954], [0.008, 0.017, 9.77], [-6.318, 0.063, 9.877], [-1.547, 2.659, 9.909], [-4.733, 2.712, 9.89], [-3.138, 0.013, 9.854], [0.066, 1.76, 10.656], [-6.353, 1.887, 10.669], [-3.159, 1.819, 10.574], [-1.548, 4.525, 10.39], [-4.726, -0.881, 10.439], [-0.988, 4.565, 12.614], [-5.244, -0.85, 12.686], [-3.191, 1.883, 13.028], [-7.009, -2.286, 12.98], [-7.109, 0.409, 13.417], [-4.468, 0.492, 14.374], [-1.695, 0.585, 14.24], [-1.861, 3.281, 14.249], [-4.574, 3.226, 14.434], [-0.242, 2.056, 15.462], [-6.245, 1.791, 15.018], [-2.924, -0.691, 15.782], [-6.699, 0.639, 16.994], [-4.16, 3.44, 17.203], [-1.426, 0.65, 17.084], [-4.104, 0.763, 17.141], [-1.482, 3.356, 16.993], [-6.679, -2.094, 16.59], [-0.054, 4.788, 18.372], [-5.364, -0.605, 18.561], [-2.724, 2.06, 18.51], [-6.62, -2.141, 19.799], [-4.014, 0.699, 19.933], [-1.365, 3.524, 19.752], [-4.016, 3.398, 19.967], [-1.333, 0.83, 19.955], [-6.665, 0.582, 20.112]]}}], "notes_on_the_results": {"notes": ["the search could add or remove atoms at the chemical potentials given, as if from a reservoir, and the interface energy includes what that gained; had the two crystals been their only source, with pure elements left over or the alloy's proportions shifted, the same cells would give 2.03 J/m², or less if those elements reacted in turn"]}, "run_times": ["structure search with the learned potential PET-MAD, 3 runs (129 to 179 atoms): 829 to 1,002 s each on 16 vCPUs (AMD EPYC).", "r²SCAN relaxation in our DFT code, 3 runs (129 to 179 atoms): 275 to 702 s each on 16 vCPUs (Intel Xeon).", "r²SCAN single point in our DFT code (179 atoms): 1,890 s on 16 vCPUs (Intel Xeon).", "r²SCAN single point in our DFT code, 2 runs (129 to 179 atoms): 216 to 246 s each on 16 vCPUs (Intel Xeon)."]}